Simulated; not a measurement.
{"material": "amorphous SiO₂/largely crystalline HfO₂ with an oxide layer of 50% Ba and 50% Li", "family": "dipole layers between amorphous silica and largely crystalline hafnia", "design": {"dopant": "Li", "codopant": "Ba", "share": 50}, "added_cations_1e14_per_cm2": {"Ba": 3.63, "Li": 3.63}, "method": "Learned potentials made this structure. NEP89 quenched the two films, and PET-MAD relaxed them, and then, with every mass set to 25 u, melted the middle of the stack at 5000 K, held it at 3200 K for 4.5 ps, cooled it to 1400 K in 9 ps and then to 100 K, and relaxed it. r²SCAN at 500 eV (PAW, Γ point, dipole correction) then relaxed it for up to 12 steps, towards 0.12 eV/Å. Atoms tagged 0 stayed where the potentials put them, and those tagged 2 moved as one body. The undoped stacks' and crystalline oxides' values were calculated beforehand in the DFT code, with the same PAW files. A threshold shift is the vacuum step of a blank, which is the same stack with a layer of HfO₂, less this stack's.", "check_against_measurements": "This method missed its check: for six elements, differences between mean shifts were 0.32 V off, where 0.25 was allowed and predicting no change gives 0.44. That supports a large change's direction, and not its size. The other quantities are unchecked. No measured shift was compared for Ba. No measured shift was compared for Li.", "limits": "There is no silicon channel, gate metal or fixed charge, and the layer was put at the interface by hand. The potentials have no explicit long-range electrostatics. PET-MAD's energies favour large dipoles more than r²SCAN's do, so it probably exaggerates differences between layers. The slab's free faces can set its gap. The melt's height is fixed by an assumed volume for each oxide, which the added thickness mostly repeats.", "note": "This is one small glass. Its step scatters from glass to glass by 0.6 to 1.2 V, depending on the layer, so only the mean of many is a prediction. A state's shares are as the DFT code divides it among the atoms, and another division would give other shares.", "zero_of_the_shifts": "The blank only adds HfO₂ to HfO₂, which should shift nothing, yet its vacuum step lies 0.26 ± 0.05 V from that of the stack with no layer, for an unknown cause. So the zero of these shifts is unsure by about that much, and those from the blank were mostly more negative than the measured ones.", "threshold_shift_of_all_cells_V": {"mean": -1.158, "standard_error": 0.077, "cells": 126, "mean_from_the_stack_with_no_layer": -0.893}, "r2SCAN": {"vacuum_step_hafnia_less_silica_eV": -1.788, "slab_gap_eV": 3.599, "highest_filled_state_shares": {"O": 0.95, "Si": 0.03, "Hf": 0.0, "Ba": 0.01, "Li": 0.01}, "lowest_empty_state_shares": {"O": 0.41, "Si": 0.0, "Hf": 0.57, "Ba": 0.02, "Li": 0.0}, "threshold_shift_V": 0.392, "largest_force_left_eV_per_angstrom": 0.066, "dopants": {"Ba": {"effective_coordination_number": 5.57, "oxygen_bond_angstrom": 2.722, "share_of_its_oxygens_on_Si": 0.53, "share_of_its_oxygens_on_Hf": 0.68}, "Li": {"effective_coordination_number": 3.3, "oxygen_bond_angstrom": 1.991, "share_of_its_oxygens_on_Si": 0.53, "share_of_its_oxygens_on_Hf": 0.6}}, "Si_O_Si_bridges": 43, "oxygens_on_one_Si": 10, "O_O_bonds": 0}, "structure_from_the_learned_potentials": {"cell_angstrom": [10.5, 10.5, 29.0], "elements": "O O Si O Si O O O O O Si Si O O O O O O O Si O O Si O O O O O Si O O O O Si O Si O Si O O Si O O O Si O O O Si O Si Si Si Si Si O O O O O O O O O Si Si Si Si O Si O Si O O O Hf O O O O O O O Hf Hf O O O O O Hf Hf O O O O O O Hf Hf O O Hf O Hf O O Hf Hf O Hf Hf O O Hf O Hf O O Hf O O O O O O Hf O Hf O O Hf O O O Hf O Hf Hf O O Hf Hf O Ba O Li O O O Ba O Li Ba O Li Li Ba", "tags": "11101100100001111100010011001010101110101001101101000000001100000111111121221212111222211121221111211111122112211222122221212222112211121122211211111111111111", "positions_angstrom": [[1.599, 3.964, 12.169], [10.132, 4.71, 9.69], [1.427, 0.679, 9.594], [2.556, 7.418, 8.954], [1.626, 2.692, 13.21], [0.528, 1.538, 12.746], [2.048, 0.667, 8.127], [3.734, 3.728, 6.193], [1.374, 9.623, 10.083], [0.396, 8.59, 7.909], [4.088, 7.032, 8.603], [5.14, 9.681, 7.074], [4.251, 5.845, 7.516], [3.145, 2.122, 13.001], [2.814, 10.254, 14.729], [9.423, 5.723, 12.034], [0.182, 7.272, 10.13], [3.915, 8.164, 13.54], [7.866, 5.01, 7.804], [4.957, 4.532, 6.877], [5.914, 10.472, 8.276], [8.233, 0.007, 9.519], [1.022, 4.642, 8.767], [4.654, 8.32, 7.813], [5.141, 2.065, 11.273], [6.529, 8.773, 10.423], [7.579, 8.41, 8.105], [7.849, 2.363, 8.543], [9.367, 1.705, 12.727], [9.134, 9.117, 6.032], [1.402, 3.154, 14.72], [1.551, 3.405, 7.855], [6.792, 4.04, 10.244], [1.189, 8.236, 9.257], [5.3, 10.3, 14.503], [9.569, 6.108, 10.493], [3.956, 10.344, 12.159], [7.139, 3.821, 8.623], [2.663, 6.309, 12.183], [9.204, 5.132, 5.661], [3.193, 6.719, 13.681], [6.347, 9.361, 5.999], [3.873, 10.435, 6.401], [2.2, 4.992, 9.813], [3.989, 9.765, 13.685], [7.524, 7.031, 5.918], [4.178, 4.401, 11.245], [10.456, 1.391, 9.443], [2.306, 0.413, 6.543], [2.533, 1.435, 10.537], [7.704, 5.474, 6.255], [7.001, 9.549, 9.099], [0.225, 5.644, 6.049], [2.143, 3.384, 6.313], [7.676, 8.526, 6.479], [5.615, 3.677, 8.094], [6.231, 4.824, 5.849], [2.024, 1.841, 5.81], [5.194, 6.679, 9.761], [8.721, 1.983, 11.198], [0.423, 7.21, 5.593], [0.58, 5.734, 7.642], [1.295, 9.807, 5.877], [1.266, 4.502, 5.484], [0.193, 8.676, 6.317], [2.656, 4.91, 11.364], [6.589, 7.132, 10.546], [8.824, 1.492, 9.639], [8.047, 6.586, 10.009], [5.608, 3.662, 11.357], [6.336, 4.051, 12.738], [3.709, 1.367, 11.669], [9.096, 6.804, 21.681], [9.324, 1.43, 18.236], [7.346, 9.557, 23.455], [5.599, 8.268, 23.075], [2.37, 1.119, 17.247], [2.101, 4.284, 21.492], [2.208, 6.223, 18.096], [3.85, 1.874, 23.514], [0.504, 0.278, 19.828], [6.78, 8.213, 18.945], [7.226, 5.831, 19.878], [9.102, 3.026, 23.079], [0.348, 0.44, 21.981], [5.604, 4.276, 21.495], [0.352, 1.874, 23.508], [4.784, 2.199, 16.084], [0.85, 3.045, 19.281], [5.484, 10.03, 17.359], [9.097, 8.269, 23.074], [9.097, 10.066, 19.025], [3.844, 9.558, 23.449], [7.348, 7.117, 23.502], [5.64, 4.747, 17.964], [3.851, 0.483, 19.835], [4.004, 5.418, 19.923], [8.569, 9.603, 17.15], [7.348, 5.685, 21.975], [7.032, 8.311, 16.671], [7.314, 0.129, 19.864], [9.095, 4.558, 18.208], [4.082, 0.463, 16.248], [0.37, 5.734, 19.904], [2.109, 1.394, 19.151], [3.845, 7.119, 23.501], [3.848, 4.314, 23.447], [1.833, 8.005, 19.061], [2.067, 4.67, 19.423], [0.344, 9.56, 23.446], [3.846, 5.688, 21.975], [5.412, 6.676, 18.833], [5.329, 7.185, 16.95], [7.352, 1.872, 23.516], [3.849, 0.44, 21.987], [0.35, 4.315, 23.443], [6.379, 6.053, 13.924], [5.602, 9.527, 21.497], [2.099, 6.807, 21.677], [5.602, 3.023, 23.082], [2.101, 1.555, 21.693], [9.067, 3.096, 13.467], [5.598, 6.801, 21.685], [8.255, 6.821, 17.24], [2.096, 9.53, 21.491], [9.1, 4.28, 21.492], [2.101, 3.026, 23.077], [5.601, 1.551, 21.7], [5.484, 9.745, 19.359], [7.149, 2.817, 19.55], [9.099, 1.555, 21.695], [7.35, 0.438, 21.988], [10.184, 8.181, 19.121], [7.082, 7.84, 14.722], [1.935, 8.929, 17.465], [2.097, 8.271, 23.071], [2.069, 6.607, 14.815], [5.387, 3.628, 19.505], [0.347, 5.69, 21.97], [7.353, 4.313, 23.45], [9.092, 9.53, 21.495], [9.118, 3.009, 19.362], [8.986, 6.428, 19.028], [0.349, 7.119, 23.497], [6.864, 2.321, 14.623], [3.436, 3.07, 19.039], [8.294, 4.095, 11.962], [7.404, 4.901, 15.102], [4.418, 5.725, 14.165], [4.041, 8.165, 19.382], [0.345, 0.264, 15.71], [8.67, 0.469, 13.501], [2.545, 7.484, 16.406], [10.115, 5.273, 14.396], [6.464, 6.772, 12.089], [7.446, 5.043, 16.957], [7.306, 9.479, 13.618], [3.421, 4.268, 16.101]]}, "structure_after_r2SCAN": {"cell_angstrom": [10.5, 10.5, 29.0], "elements": "O O Si O Si O O O O O Si Si O O O O O O O Si O O Si O O O O O Si O O O O Si O Si O Si O O Si O O O Si O O O Si O Si Si Si Si Si O O O O O O O O O Si Si Si Si O Si O Si O O O Hf O O O O O O O Hf Hf O O O O O Hf Hf O O O O O O Hf Hf O O Hf O Hf O O Hf Hf O Hf Hf O O Hf O Hf O O Hf O O O O O O Hf O Hf O O Hf O O O Hf O Hf Hf O O Hf Hf O Ba O Li O O O Ba O Li Ba O Li Li Ba", "tags": "11101100100001111100010011001010101110101001101101000000001100000111111121221212111222211121221111211111122112211222122221212222112211121122211211111111111111", "positions_angstrom": [[1.623, 3.972, 12.12], [10.145, 4.696, 9.69], [1.409, 0.68, 9.579], [2.556, 7.418, 8.954], [1.62, 2.67, 13.116], [0.525, 1.527, 12.622], [2.048, 0.667, 8.127], [3.734, 3.728, 6.193], [1.36, 9.629, 10.083], [0.396, 8.59, 7.909], [4.088, 7.032, 8.603], [5.14, 9.681, 7.074], [4.251, 5.845, 7.516], [3.143, 2.094, 12.928], [2.773, 10.219, 14.522], [9.399, 5.701, 12.007], [0.197, 7.264, 10.138], [3.964, 8.142, 13.412], [7.866, 5.01, 7.804], [4.957, 4.532, 6.877], [5.914, 10.472, 8.276], [8.232, 0.003, 9.519], [1.022, 4.642, 8.767], [4.654, 8.32, 7.813], [5.139, 2.05, 11.181], [6.547, 8.76, 10.424], [7.579, 8.41, 8.105], [7.849, 2.363, 8.543], [9.367, 1.7, 12.659], [9.134, 9.117, 6.032], [1.362, 3.093, 14.63], [1.551, 3.405, 7.855], [6.805, 4.044, 10.239], [1.189, 8.236, 9.257], [5.274, 10.316, 14.346], [9.578, 6.099, 10.475], [3.949, 10.32, 11.998], [7.139, 3.821, 8.623], [2.672, 6.335, 12.057], [9.204, 5.132, 5.661], [3.197, 6.723, 13.553], [6.347, 9.361, 5.999], [3.873, 10.435, 6.401], [2.23, 4.992, 9.764], [3.984, 9.745, 13.519], [7.524, 7.031, 5.918], [4.2, 4.392, 11.214], [10.441, 1.386, 9.416], [2.306, 0.413, 6.543], [2.509, 1.478, 10.484], [7.704, 5.474, 6.255], [7.001, 9.549, 9.099], [0.225, 5.644, 6.049], [2.143, 3.384, 6.313], [7.676, 8.526, 6.479], [5.615, 3.677, 8.094], [6.231, 4.824, 5.849], [2.024, 1.841, 5.81], [5.211, 6.674, 9.734], [8.698, 2.003, 11.162], [0.423, 7.21, 5.593], [0.58, 5.734, 7.642], [1.295, 9.807, 5.877], [1.266, 4.502, 5.484], [0.193, 8.676, 6.317], [2.683, 4.904, 11.305], [6.612, 7.112, 10.494], [8.815, 1.492, 9.616], [8.076, 6.591, 9.958], [5.617, 3.632, 11.331], [6.33, 3.975, 12.729], [3.708, 1.365, 11.579], [8.949, 6.816, 21.427], [9.168, 1.478, 17.99], [7.2, 9.569, 23.201], [5.452, 8.28, 22.821], [2.282, 1.112, 17.013], [1.954, 4.296, 21.237], [2.067, 6.25, 17.857], [3.704, 1.886, 23.26], [0.365, 0.315, 19.575], [6.613, 8.216, 18.726], [7.076, 5.835, 19.634], [8.956, 3.037, 22.825], [0.201, 0.452, 21.727], [5.458, 4.288, 21.24], [0.205, 1.886, 23.254], [4.722, 2.23, 15.932], [0.715, 3.062, 19.014], [5.384, 10.051, 17.142], [8.95, 8.281, 22.82], [8.962, 10.111, 18.776], [3.697, 9.57, 23.195], [7.201, 7.128, 23.248], [5.51, 4.776, 17.714], [3.718, 0.503, 19.595], [3.86, 5.439, 19.67], [8.432, 9.647, 16.919], [7.201, 5.697, 21.721], [6.898, 8.365, 16.449], [7.172, 0.144, 19.617], [8.97, 4.593, 17.975], [4.009, 0.498, 16.021], [0.232, 5.754, 19.66], [1.987, 1.417, 18.892], [3.699, 7.13, 23.247], [3.701, 4.326, 23.193], [1.684, 8.025, 18.823], [1.922, 4.683, 19.168], [0.197, 9.571, 23.192], [3.7, 5.699, 21.721], [5.251, 6.702, 18.572], [5.175, 7.228, 16.696], [7.206, 1.884, 23.262], [3.702, 0.452, 21.733], [0.203, 4.327, 23.188], [6.356, 6.017, 13.837], [5.455, 9.539, 21.242], [1.952, 6.819, 21.423], [5.456, 3.034, 22.828], [1.954, 1.566, 21.439], [9.093, 3.075, 13.432], [5.451, 6.812, 21.431], [8.121, 6.88, 17.047], [1.949, 9.542, 21.237], [8.954, 4.291, 21.238], [1.954, 3.038, 22.823], [5.455, 1.563, 21.446], [5.34, 9.756, 19.126], [7.016, 2.841, 19.304], [8.952, 1.567, 21.441], [7.203, 0.449, 21.734], [10.038, 8.216, 18.889], [7.037, 7.854, 14.54], [1.773, 8.946, 17.23], [1.95, 8.282, 22.816], [2.049, 6.629, 14.663], [5.258, 3.656, 19.248], [0.201, 5.701, 21.715], [7.206, 4.325, 23.196], [8.946, 9.542, 21.241], [8.99, 3.046, 19.126], [8.845, 6.465, 18.812], [0.202, 7.131, 23.243], [6.964, 2.321, 14.712], [3.302, 3.088, 18.799], [8.281, 4.071, 11.94], [7.428, 4.911, 15.004], [4.387, 5.692, 14.034], [3.88, 8.187, 19.136], [0.284, 0.177, 15.449], [8.693, 0.452, 13.434], [2.496, 7.501, 16.235], [10.104, 5.266, 14.358], [6.486, 6.694, 12.012], [7.363, 5.085, 16.816], [7.304, 9.491, 13.421], [3.332, 4.277, 15.914]]}, "run_times": ["melt and quench of 2 cells with the learned potential PET-MAD, 64 runs (158 atoms): 1,966 to 4,964 s each on 4 vCPUs (AMD EPYC, Intel Xeon).", "r²SCAN relaxation, 126 runs (158 atoms): 101 to 1,729 s each on 16 vCPUs (AMD EPYC, Intel Xeon).", "HSE06 single point, 4 runs (158 atoms): 410 to 620 s each on 16 vCPUs (AMD EPYC)."]}